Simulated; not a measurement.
{"series": "on hydroxylated α-Al₂O₃(0001), with 15.3 bridging OH per nm²: first a precursor of Si binds at O–H and loses NMe₂ as HNMe₂; and in this step the grafted group loses NMe₂ as HNMe₂ to another O–H", "what_changes": "the rest of the precursor", "about": "These values are gathered from the members' own records, and the series may have further members that aren't given here. A pair of members is compared in the methods that have both. The methods disagree on it if two put it in opposite orders, each by more than any stated margin, and it's otherwise too close to tell if one is within that margin. Signs are counted likewise. A percentage is null where the mean size is within the margin. Agreement between methods doesn't show that they're right.", "quantities": [{"quantity": "the barrier from the lowest earlier minimum on the surface to the saddle, in eV", "methods_and_checks": ["Plane-wave PAW DFT on slabs in the DFT code, with no zero-point terms. A learned potential proposed the structures, r²SCAN+rVV10 converged them, and any other method is a single point on those. This sort of step missed our check against measurements. Against 4 measured apparent activation energies, of silanes with silica's OH and of water with Al–CH₃, with zero-point terms added, r²SCAN+rVV10 was off by 0.27 eV on average (31% of their mean size), and too low in 2. On the same structures the error was 0.26 eV (30%) in HSE06-D3(BJ), 0.28 eV (33%) in rev-vdW-DF2, 0.48 eV (56%) in RPBE. Of 5 differences over 0.3 eV between those cases, r²SCAN+rVV10 had the right sign in 3, and was off by 0.45 eV (55%) on average. One reference was measured in supercritical CO₂, and one is our slope through two measured rates. No barrier of a metal precursor, or on a nitride, was checked. As a rough test of energies, one molecule's ligand exchanges in r²SCAN+rVV10 released this share of a whole cycle's measured heat, which includes the film's condensation: 72% for Al₂O₃. RPBE has no dispersion term, so can put a state that dispersion binds, as it does a large adsorbed molecule, far too high. The methods' agreement is therefore also counted without it."], "members": [{"member": "SiH(NMe₂)₃", "note": "Its own record lists a doubt.", "r²SCAN+rVV10": 0.88, "HSE06-D3(BJ)": 0.89, "rev-vdW-DF2": 0.76, "RPBE": 0.97, "ωB97M-V": 1.01}, {"member": "SiMe₂(NMe₂)₂", "r²SCAN+rVV10": 1.0, "HSE06-D3(BJ)": 1.05, "rev-vdW-DF2": 0.92, "RPBE": 1.06, "ωB97M-V": 1.0}], "agreement": {"margin": 0.03, "all methods but RPBE": {"on_each_member's_sign": {"agree": 2, "disagree": 0}, "on_each_pair's_order": {"agree": 0, "disagree": 0, "too_close_to_tell": 1}}, "all methods": {"on_each_member's_sign": {"agree": 2, "disagree": 0}, "on_each_pair's_order": {"agree": 0, "disagree": 0, "too_close_to_tell": 1}}, "HSE06-D3(BJ) against r²SCAN+rVV10": {"on_each_member's_sign": {"agree": 2, "disagree": 0}, "on_each_pair's_order": {"agree": 1, "disagree": 0}, "mean_difference": 0.03, "mean_absolute_difference_as_percent_of_the_mean_size": 3.2, "mean_absolute_difference_in_changes_between_members_as_percent_of_their_mean_size": 33.3}, "rev-vdW-DF2 against r²SCAN+rVV10": {"on_each_member's_sign": {"agree": 2, "disagree": 0}, "on_each_pair's_order": {"agree": 1, "disagree": 0}, "mean_difference": -0.1, "mean_absolute_difference_as_percent_of_the_mean_size": 10.6, "mean_absolute_difference_in_changes_between_members_as_percent_of_their_mean_size": 33.3}, "ωB97M-V against r²SCAN+rVV10": {"on_each_member's_sign": {"agree": 2, "disagree": 0}, "on_each_pair's_order": {"agree": 0, "disagree": 0, "too_close_to_tell": 1}, "mean_difference": 0.065, "mean_absolute_difference_as_percent_of_the_mean_size": 6.9, "mean_absolute_difference_in_changes_between_members_as_percent_of_their_mean_size": 108.3}, "RPBE against r²SCAN+rVV10": {"on_each_member's_sign": {"agree": 2, "disagree": 0}, "on_each_pair's_order": {"agree": 1, "disagree": 0}, "mean_difference": 0.075, "mean_absolute_difference_as_percent_of_the_mean_size": 8.0, "mean_absolute_difference_in_changes_between_members_as_percent_of_their_mean_size": 25.0}}}, {"quantity": "the largest rise on the whole way from the reactants to the products, any desorption included, in eV", "methods_and_checks": ["Plane-wave PAW DFT on slabs in the DFT code, with no zero-point terms. A learned potential proposed the structures, r²SCAN+rVV10 converged them, and any other method is a single point on those. This sort of step missed our check against measurements. Against 4 measured apparent activation energies, of silanes with silica's OH and of water with Al–CH₃, with zero-point terms added, r²SCAN+rVV10 was off by 0.27 eV on average (31% of their mean size), and too low in 2. On the same structures the error was 0.26 eV (30%) in HSE06-D3(BJ), 0.28 eV (33%) in rev-vdW-DF2, 0.48 eV (56%) in RPBE. Of 5 differences over 0.3 eV between those cases, r²SCAN+rVV10 had the right sign in 3, and was off by 0.45 eV (55%) on average. One reference was measured in supercritical CO₂, and one is our slope through two measured rates. No barrier of a metal precursor, or on a nitride, was checked. As a rough test of energies, one molecule's ligand exchanges in r²SCAN+rVV10 released this share of a whole cycle's measured heat, which includes the film's condensation: 72% for Al₂O₃. RPBE has no dispersion term, so can put a state that dispersion binds, as it does a large adsorbed molecule, far too high. The methods' agreement is therefore also counted without it."], "members": [{"member": "SiH(NMe₂)₃", "note": "Its own record lists a doubt.", "r²SCAN+rVV10": 0.88, "HSE06-D3(BJ)": 0.89, "rev-vdW-DF2": 0.76, "RPBE": 0.97, "ωB97M-V": 1.01}, {"member": "SiMe₂(NMe₂)₂", "r²SCAN+rVV10": 1.0, "HSE06-D3(BJ)": 1.05, "rev-vdW-DF2": 0.92, "RPBE": 1.06, "ωB97M-V": 1.0}], "agreement": {"margin": 0.03, "all methods but RPBE": {"on_each_member's_sign": {"agree": 2, "disagree": 0}, "on_each_pair's_order": {"agree": 0, "disagree": 0, "too_close_to_tell": 1}}, "all methods": {"on_each_member's_sign": {"agree": 2, "disagree": 0}, "on_each_pair's_order": {"agree": 0, "disagree": 0, "too_close_to_tell": 1}}, "HSE06-D3(BJ) against r²SCAN+rVV10": {"on_each_member's_sign": {"agree": 2, "disagree": 0}, "on_each_pair's_order": {"agree": 1, "disagree": 0}, "mean_difference": 0.03, "mean_absolute_difference_as_percent_of_the_mean_size": 3.2, "mean_absolute_difference_in_changes_between_members_as_percent_of_their_mean_size": 33.3}, "rev-vdW-DF2 against r²SCAN+rVV10": {"on_each_member's_sign": {"agree": 2, "disagree": 0}, "on_each_pair's_order": {"agree": 1, "disagree": 0}, "mean_difference": -0.1, "mean_absolute_difference_as_percent_of_the_mean_size": 10.6, "mean_absolute_difference_in_changes_between_members_as_percent_of_their_mean_size": 33.3}, "ωB97M-V against r²SCAN+rVV10": {"on_each_member's_sign": {"agree": 2, "disagree": 0}, "on_each_pair's_order": {"agree": 0, "disagree": 0, "too_close_to_tell": 1}, "mean_difference": 0.065, "mean_absolute_difference_as_percent_of_the_mean_size": 6.9, "mean_absolute_difference_in_changes_between_members_as_percent_of_their_mean_size": 108.3}, "RPBE against r²SCAN+rVV10": {"on_each_member's_sign": {"agree": 2, "disagree": 0}, "on_each_pair's_order": {"agree": 1, "disagree": 0}, "mean_difference": 0.075, "mean_absolute_difference_as_percent_of_the_mean_size": 8.0, "mean_absolute_difference_in_changes_between_members_as_percent_of_their_mean_size": 25.0}}}, {"quantity": "the reaction energy, in eV", "methods_and_checks": ["Plane-wave PAW DFT on slabs in the DFT code, with no zero-point terms. A learned potential proposed the structures, r²SCAN+rVV10 converged them, and any other method is a single point on those. This sort of step missed our check against measurements. Against 4 measured apparent activation energies, of silanes with silica's OH and of water with Al–CH₃, with zero-point terms added, r²SCAN+rVV10 was off by 0.27 eV on average (31% of their mean size), and too low in 2. On the same structures the error was 0.26 eV (30%) in HSE06-D3(BJ), 0.28 eV (33%) in rev-vdW-DF2, 0.48 eV (56%) in RPBE. Of 5 differences over 0.3 eV between those cases, r²SCAN+rVV10 had the right sign in 3, and was off by 0.45 eV (55%) on average. One reference was measured in supercritical CO₂, and one is our slope through two measured rates. No barrier of a metal precursor, or on a nitride, was checked. As a rough test of energies, one molecule's ligand exchanges in r²SCAN+rVV10 released this share of a whole cycle's measured heat, which includes the film's condensation: 72% for Al₂O₃. RPBE has no dispersion term, so can put a state that dispersion binds, as it does a large adsorbed molecule, far too high. The methods' agreement is therefore also counted without it."], "members": [{"member": "SiH(NMe₂)₃", "note": "Its own record lists a doubt.", "r²SCAN+rVV10": 0.18, "HSE06-D3(BJ)": 0.16, "rev-vdW-DF2": 0.12, "RPBE": -0.74, "ωB97M-V": 0.2}, {"member": "SiMe₂(NMe₂)₂", "r²SCAN+rVV10": 0.53, "HSE06-D3(BJ)": 0.47, "rev-vdW-DF2": 0.47, "RPBE": -0.42, "ωB97M-V": 0.5}], "agreement": {"margin": 0.03, "all methods but RPBE": {"on_each_member's_sign": {"agree": 2, "disagree": 0}, "on_each_pair's_order": {"agree": 1, "disagree": 0}}, "all methods": {"on_each_member's_sign": {"agree": 0, "disagree": 2}, "on_each_pair's_order": {"agree": 1, "disagree": 0}}, "HSE06-D3(BJ) against r²SCAN+rVV10": {"on_each_member's_sign": {"agree": 2, "disagree": 0}, "on_each_pair's_order": {"agree": 1, "disagree": 0}, "mean_difference": -0.04, "mean_absolute_difference_as_percent_of_the_mean_size": 11.3, "mean_absolute_difference_in_changes_between_members_as_percent_of_their_mean_size": 11.4}, "rev-vdW-DF2 against r²SCAN+rVV10": {"on_each_member's_sign": {"agree": 2, "disagree": 0}, "on_each_pair's_order": {"agree": 1, "disagree": 0}, "mean_difference": -0.06, "mean_absolute_difference_as_percent_of_the_mean_size": 16.9, "mean_absolute_difference_in_changes_between_members_as_percent_of_their_mean_size": 0.0}, "ωB97M-V against r²SCAN+rVV10": {"on_each_member's_sign": {"agree": 2, "disagree": 0}, "on_each_pair's_order": {"agree": 1, "disagree": 0}, "mean_difference": -0.005, "mean_absolute_difference_as_percent_of_the_mean_size": 7.0, "mean_absolute_difference_in_changes_between_members_as_percent_of_their_mean_size": 14.3}, "RPBE against r²SCAN+rVV10": {"on_each_member's_sign": {"agree": 0, "disagree": 2}, "on_each_pair's_order": {"agree": 1, "disagree": 0}, "mean_difference": -0.935, "mean_absolute_difference_as_percent_of_the_mean_size": 263.4, "mean_absolute_difference_in_changes_between_members_as_percent_of_their_mean_size": 8.6}}}]}